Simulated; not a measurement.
{"formula": "LaSn", "space_group": "Cmcm", "property": "Raman spectrum", "method": {"name": "harmonic modes at Γ, from force constants by perturbation theory in r²SCAN", "program": "The DFT code, with our own scripts for the modes and their symmetries", "known_error": "In our tests on 8 metals, half of 23 measured Raman lines were met within 2.1%, but three were 13 to 15% off."}, "notes": ["The lines' areas aren't calculated.", "The k-points can move a metal's low modes far: in our tests a denser mesh raised one by half in one metal, and made a large imaginary one real in another.", "The values leave out spin–orbit coupling."], "caution": "Some of these results are doubtful; see the notes after them.", "values": {"lines_allowed_by_symmetry": 6, "strongest_line_cm-1": null, "strongest_line_percent_of_area": null, "strongest_line_efficiency_1e-9_per_cm_per_sr": null, "total_efficiency_1e-9_per_cm_per_sr": null, "lines": [{"frequency_cm-1": 74, "symmetry": "B1g", "kinetic_energy_and_motion": "Sn 58%, La 42%"}, {"frequency_cm-1": 85, "symmetry": "B3g", "kinetic_energy_and_motion": "La 68%, Sn 32%"}, {"frequency_cm-1": 95, "symmetry": "Ag", "kinetic_energy_and_motion": "La 73%, Sn 27%"}, {"frequency_cm-1": 136, "symmetry": "B3g", "kinetic_energy_and_motion": "Sn 68%, La 32%"}, {"frequency_cm-1": 140, "symmetry": "B1g", "kinetic_energy_and_motion": "La 58%, Sn 42%"}, {"frequency_cm-1": 143, "symmetry": "Ag", "kinetic_energy_and_motion": "Sn 73%, La 27%"}], "optical_modes_by_where_symmetry_allows_them": {"Raman": "2Ag + 2B1g + 2B3g", "infrared": "B1u + B2u + B3u"}}, "structure": {"cell": {"a": 4.839, "b": 12.006, "c": 4.446}, "sites": [["La", "4c", 0, 0.1361, 0.25], ["Sn", "4c", 0, 0.4136, 0.25]], "relaxed_in": "r²SCAN", "starting_structure": "a calculated one from the Materials Project"}, "ground_state": {"method": "r²SCAN", "program": "dft", "energy_above_hull_meV_per_atom": 0, "magnetic_order": "none"}, "notes_on_the_results": {"notes": ["In r²SCAN the crystal has no gap, so any laser would be in resonance.", "A separate calculation of its harmonic spectrum, by frozen waves, found no imaginary mode at its own wavevectors."]}, "run_times": {"this_property": ["r²SCAN DFPT Γ-point phonons with their ground state (4 atoms, 1,600 k-points): 4.5 min on 16 vCPUs (AMD EPYC)."]}}